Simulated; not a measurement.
{"formula": "RaH2", "space_group": "P6_3/mmc", "property": "refractive index and optical absorption", "method": {"name": "r²SCAN by independent particles, moved to HSE06's gap, without excitons, local fields, phonons or spin–orbit coupling", "program": "dft", "known_error": "In our tests on 54 crystals with direct gaps over 1.2 eV, it missed the refractive index measured below the gap by 3% on average, while Abbe numbers were about a quarter too high, and absorption near the edge was often only half the measured."}, "notes": ["The onsets share the error of HSE06's gap. In our tests on 150 semiconductors to which it gave 1 to 4 eV, HSE06 missed the measured gap by 0.3 eV on average, and was up to about 1 eV too narrow in ionic ones.", "The remaining notes are on the crystal's structure and ground state.", "Nearly all the compounds of Ra from which the hull is built are copies of like elements' compounds, so a missing competing phase is likelier than usual.", "The gap in r²SCAN is typically 20 to 30% too narrow, by our tests."], "caution": "Some of these results are doubtful; see the notes after them.", "structure": {"cell": {"a": 4.604, "c": 6.198}, "sites": [["Ra", "2c", "1/3", "2/3", 0.25], ["H", "2a", 0, 0, 0], ["H", "2d", "1/3", "2/3", 0.75]], "relaxed_in": "r²SCAN", "starting_structure": "a guess, made by putting other elements into another crystal's structure, with its cell estimated from like compounds, by learned potentials and a fit to DFT's volumes"}, "values": {"refractive_index_at_long_wavelengths": 2.06, "electronic_permittivity": 4.23, "refractive_index_at_589_nm": 2.14, "refractive_index_at_589_nm_by_polarisation": {"across c": 2.16, "along c": 2.11}, "birefringence_at_long_wavelengths": 0.043, "birefringence_at_589_nm": 0.048, "abbe_number": 16, "onset_of_direct_absorption_at_1_per_μm_eV": 3.89, "onset_above_band_gap_eV": 1.1, "onset_of_direct_absorption_at_10_per_μm_eV": 4.17, "direct_absorption_at_589_nm_per_μm": 0, "efficiency_of_an_ideal_solar_cell_0.5_μm_thick_by_direct_absorption_percent": 0.1}, "ground_state": {"method": "r²SCAN", "program": "dft", "energy_above_hull_meV_per_atom": 21, "magnetic_order": "none"}, "notes_on_the_results": {"notes": ["Every transition is moved up by 0.48 eV, which makes the least direct gap 3.89 eV, as in HSE06. The band gap in HSE06 is 2.79 eV, and without phonons nothing is absorbed between the two.", "The transition across r²SCAN's least direct gap, at H, is allowed: its Kane energy 2|p|²/m is 1.63 eV, as a mean over polarisations (0.63 across c and 3.6 along c). Several states lie at each end, and the Kane energy is summed over those at one end.", "The polarisations' onsets lie close together: their spread, from where one reaches 1 per μm to where all do, is 0.02 eV.", "Up to 11 eV, the mean ε₂, smoothed by 0.1 eV, has peaks of 10 at 5.4 eV and 2.1 at 10.0 eV.", "Sunlight (AM1.5G) offers 3.1 mA/cm² above the band gap of 2.79 eV, of which a film 500 nm thick on a mirror, with no reflection at its front, absorbs 0.0 by direct transitions. With only the radiative loss of a perfect absorber with that gap, a film's efficiency would be 0.1%. With so indirect a gap a real film also absorbs with a phonon's help, as silicon does, and could be far more efficient.", "Spin–orbit coupling, which is left out, narrows the least direct gap by 0.30 eV, and may move the onsets by as much. A solar cell's efficiency could be far from this one.", "The remaining notes are on the crystal's structure and ground state.", "The crystal lies 21 meV per atom above another structure of this formula, one built by analogy with a form of BaH₂, in space group Pnma."]}, "run_times": {"this_property": ["HSE06 single point with band energies (6 atoms, 100 k-points, bands at 1 k-point): 4 s on 16 vCPUs (AMD EPYC).", "r²SCAN single point with independent-particle optics, 2 runs (6 atoms, 180 k-points): 9 s (1 k-point for the optics, 22 empty bands) and 3.3 min (33 empty bands, k·p interpolation between the k-points) on 4 vCPUs (Intel Xeon).", "Together these used 15 vCPU-minutes."]}}